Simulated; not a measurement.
{"formula": "FeRh6Al", "space_group": "C2/m", "property": "relaxed structure and formation energy", "method": {"name": "r²SCAN", "program": "dft", "known_error": "On magnetic metals in our tests, it missed measured formation enthalpies by 0.08 eV per atom and volumes by 2% on average. Its competing phases and elements may have used any of our builds. Put on one zero, their energies agreed within 0.13 meV per atom in nine of ten, but about one magnetic run in fifty ended in another state."}, "notes": ["A learned potential took the relaxation's first steps, and DFT finished it. No distortion of lower symmetry was looked for, except any that an order of spins or orbitals brings, so the crystal may be unstable against one.", "The hull is built from a list of measured and predicted phases of these elements, in the same method. Most of those were relaxed by a learned potential and then loosely by DFT, which in a few left the potential's cell as it was.", "In our tests the cohesive energies of 22 transition metals missed by 0.4 eV per atom on average, and a compound carries its elements' errors in proportion.", "The states at the Fermi level are averaged over about 0.1 eV.", "A label such as Rh1 counts that element's sites, in the structure's order.", "The formation energy is relative to ferromagnetic bcc Fe, fcc Rh and fcc Al.", "Our list of phases has no other structure of this formula, so none was compared.", "r²SCAN puts the magnetic metals Cr, Fe and Co too low in energy beside many of their compounds, so one that has been made can seem unstable, most of all where that element is among its competing phases. In our tests, the formation energies of CoSb, Co₂P, Zr₂Co, HfCo₂, FeGe, FeSi and Cr₃Si lay about 0.1 to 0.2 eV per atom above measured ones, but those of Pt's alloys with Cr or Fe (CrPt₃, FePt, FePt₃ and Fe₃Pt) lay about as far below.", "r²SCAN can give a metal moments that are too large, or that the real one lacks, and can choose the wrong order."], "values": {"formation_energy_eV_per_atom": -0.301, "energy_above_hull_meV_per_atom": 60, "cohesive_energy_eV_per_atom": 5.41, "band_gap_eV": 0.0, "states_at_fermi_level_per_eV_per_atom": 0.77, "unenhanced_sommerfeld_coefficient_mJ_per_K2_per_mol_of_atoms": 1.81, "density_g_per_cm3": 10.71, "volume_Å3_per_atom": 13.57, "magnetic_order": "antiferromagnetic", "kind_of_order_is_decided_in_this_method": true, "net_moment_μB_per_formula_unit": 0.0, "dimensions_of_bonding": 3, "is_polar": false, "nearest_neighbours_Å": {"Fe–Rh": 2.66, "Rh–Al": 2.66, "Rh–Rh": 2.66}, "neighbours": {"Fe": "12 Rh (2 at 2.66, 2 at 2.67 and 8 at 2.68 Å) [cuboctahedron]", "Rh1": "8 Rh (2 at 2.66, 2 at 2.67 and 4 at 2.69 Å), 3 Fe (1 at 2.66 and 2 at 2.68 Å) and 1 Al at 2.66 Å [cuboctahedron]", "Rh2": "1 Fe at 2.67 Å, 8 Rh at 2.67 to 2.70 Å and 3 Al (2 at 2.67 and 1 at 2.68 Å) [cuboctahedron]", "Rh3": "8 Rh at 2.66 to 2.69 Å, 2 Fe at 2.68 Å and 2 Al at 2.71 Å [cuboctahedron]", "Al": "12 Rh at 2.66 to 2.71 Å [cuboctahedron]"}, "shortest_distances_of_other_pairs_Å": {"Fe–Al": 3.81, "Fe–Fe": 3.81, "Al–Al": 3.81}, "lowest_mixture_of_other_formulas": [{"formula": "Rh2FeAl", "space_group": "Fm-3m", "share_of_atoms": 0.5, "formation_energy_eV_per_atom": -0.721, "structure_is_from": "the Materials Project"}, {"formula": "Rh", "share_of_atoms": 0.5}], "energy_above_that_mixture_meV_per_atom": 60}, "structure": {"cell": {"a": 8.404, "b": 3.809, "c": 7.61, "beta": 116.99}, "sites": [["Fe", "2a", 0, 0, 0], ["Rh", "4i", 0.2488, 0, 0.8749], ["Rh", "4i", 0.2504, 0, 0.3744], ["Rh", "4i", 0.4991, 0, 0.7526], ["Al", "2c", 0, 0, 0.5]], "relaxed_in": "r²SCAN", "before_relaxation": {"source": "a calculated one from the Alexandria database", "space_group": "C2/m", "cell": {"a": 8.485, "b": 3.833, "c": 7.677, "beta": 116.93}, "sites": [["Fe", "2a", 0, 0, 0], ["Rh", "4i", 0.2501, 0, 0.8754], ["Rh", "4i", 0.251, 0, 0.3745], ["Rh", "4i", 0.4994, 0, 0.7535], ["Al", "2c", 0, 0, 0.5]]}}, "run_times": {"relaxation_and_ground_state": ["The learned potential PET-OMat, first guess at the structure, which DFT may not use (8 atoms): 9 s on 4 vCPUs (AMD EPYC).", "r²SCAN single point, 2 runs (8 atoms): 12 s (100 k-points, spin-polarised) and 14 s (400 k-points, light settings) on 4 vCPUs (AMD EPYC).", "r²SCAN single point, 13 runs (spin-polarised): from 8 s (8 atoms, 400 k-points, light settings) to 84 s (32 atoms, 180 k-points, light settings) on 16 vCPUs (AMD EPYC), summing to 4.9 min.", "r²SCAN relaxation, 2 runs (spin-polarised): 16 s (8 atoms, 400 k-points, 5 steps) and 24 s (16 atoms, 200 k-points, 4 steps) on 16 vCPUs (AMD EPYC).", "r²SCAN single point with band energies (16 atoms, 432 k-points, bands at 333 k-points, spin-polarised): 66 s on 16 vCPUs (AMD EPYC).", "Together these used 1.8 vCPU-hours."]}}